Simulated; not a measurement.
{"formula": "Co2NiAl", "space_group": "I-4m2", "property": "optical response and colour of a metal", "method": {"name": "r²SCAN", "program": "dft", "known_error": "In our tests on 21 metals, its reflectance near 633 nm missed the measured one by 4 percentage points in the median, but by 19 to 28 in copper, TiN and AuAl₂, and in an earlier test by 38 in VN."}, "notes": ["The spectrum is that of independent particles, without local fields or spin–orbit coupling. The free electrons' damping isn't calculated, but taken as 0.1 eV. The transitions between bands are smeared by 0.1 eV, and their lifetimes, which would smooth peaks and dips, are left out.", "A reflectance is a flat surface's at normal incidence, and the colour is that of its mirror reflection in daylight. They and ε are means over polarisations. The film is free-standing and has that mean ε, and the sunlight is AM1.5G. The sphere is far smaller than the wavelength, and a value for a range is a mean over photon energy. The dip is the lowest clear local minimum from 390 to 750 nm, and its place is only rough.", "These are the figures of the magnetic order that is given, and can change much with that order. The plasma energy and colour can be far off if the moments are false.", "The lowest plasmon is taken as the first energy at which ε₁ rises through zero with an ε₂ under 2, or under 5 if that zero is sharp. The strongest peak of energy loss can lie far higher. Over 8 eV ε₁ often grazes zero, so the plasmon can be many eV wide, and another zero could have counted. Its energy hasn't been tested against measurement.", "The remaining notes are on the crystal's structure and ground state.", "r²SCAN puts the magnetic metals Cr, Fe and Co too low in energy beside many of their compounds, so one that has been made can seem unstable, most of all where that element is among its competing phases.", "r²SCAN can give a metal moments that are too large, or that the real one lacks, and can choose the wrong order."], "caution": "The crystal's structure or ground state is in some doubt; see the notes after the results.", "structure": {"cell": {"a": 3.985, "c": 5.754}, "sites": [["Co", "2a", 0, 0, 0], ["Co", "2c", 0, 0.5, 0.25], ["Ni", "2b", 0, 0, 0.5], ["Al", "2d", 0, 0.5, 0.75]], "relaxed_in": "r²SCAN", "starting_structure": "a calculated one from the Alexandria database"}, "values": {"unscreened_plasma_energy_of_free_electrons_eV": 6.74, "least_unscreened_plasma_energy_over_polarisations_eV": 6.68, "lowest_plasmon_eV": 16.83, "interband_onset_eV": null, "reflectance_percent": {"450 nm": 55, "550 nm": 55, "633 nm": 55, "650 nm": 55}, "permittivity_at_633_nm": {"ε1": -2.8, "ε2": 17}, "dip_in_reflectance": {"wavelength_nm": 600, "reflectance_percent": 53}, "interband_ε2": {"0.5 eV": 21, "0.75 eV": 16, "1 eV": 9.5, "1.25 eV": 12, "1.5 eV": 16, "2 eV": 16, "3 eV": 10, "5 eV": 6.1}, "plasmonic_quality_−ε1/ε2_at_633_nm": 0.16, "colour_CIELAB": {"L*": 79, "a*": -2, "b*": 0, "C*": 2}, "sunlight_absorbed_by_an_opaque_piece_percent": 36, "daylight_through_a_10_nm_film_percent": 25, "absorption_of_a_small_sphere_in_water_um2_per_um3": {"400 to 700 nm": 19, "700 to 1350 nm": 7.0}, "mean_interband_ε2_from_800_to_2500_nm": 15}, "ground_state": {"method": "r²SCAN", "program": "dft", "energy_above_hull_meV_per_atom": 91, "magnetic_order": "ferromagnetic"}, "notes_on_the_results": {"notes": ["The free electrons' plasma energy is 6.74 eV (6.8 across c and 6.7 along c). The mean ε₁ first rises through zero at 3.99 eV, but with an ε₂ of 7.0 that is too damped to count as a plasmon. The lowest zero that is sharp, or has little loss, is the plasmon at 16.83 eV.", "Up to 8 eV, the mean ε₂ of the transitions between bands has local peaks of 18 at 2.2 eV and 7.7 at 6.4 eV. It is already over 1 at 0.3 eV, the lowest energy that is looked at, so no onset is given. A clear window, in which it stays under 1 just above the plasmon, is looked for only where the plasmon lies under 5 eV.", "At 633 nm, depending on the polarisation, it reflects 56% across c and 52% along c, a contrast of 5 points by the unrounded values.", "The absorption of a small sphere of it in water has no strong, clear peak between 0.5 and 5 eV, but rises to 63 μm² per μm³ by 5 eV. The sphere's plasmon needs ε₁ near −3.5 and a small ε₂.", "From 4.27 eV to 4.97 eV, ε₁ is negative for one polarisation and positive for another, and that is the widest of several such stretches. But to count as hyperbolic it has to be larger in size than ε₂ in both, and no such range is 0.05 eV wide. Within that stretch it comes nearest at 4.34 eV, where ε is 0.18 + 6.7i across c and −0.19 + 7.2i along c.", "The remaining notes are on the crystal's structure and ground state.", "The crystal's relaxation moved far from the starting structure.", "The crystal's structure is within 0.1 Å of space group F-43m."]}, "run_times": {"this_property": ["r²SCAN single point with independent-particle optics (4 atoms, 17×17×17 k-mesh, 62 bands, k·p interpolation between the k-points, spin-polarised): 4.9 min on 4 vCPUs (Intel Xeon)."]}}